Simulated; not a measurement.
{"formula": "Ag3CuIn4Te8", "space_group": "P-4", "property": "surface energy and band edges", "of": {"face": "(0 0 1)", "terminations": ["half a plane of Te, with AgIn at 1.63 Å, 2 Te at 3.26 Å and CuIn at 4.74 Å beneath it as cut", "half a plane of Te, with AgIn at 1.62 Å, 2 Te at 3.25 Å, AgIn at 4.88 Å, 2 Te at 6.51 Å and CuIn at 7.99 Å beneath it as cut"]}, "method": {"name": "r²SCAN+rVV10 on a slab, with HSE06 for the band edges that are marked so", "program": "dft", "known_error": "In our tests on ten faces, ionisation energies were on average 0.4 eV off in HSE06 and 0.8 in r²SCAN, and up to 1.1 and 1.7 too low (MgO), and seven faces' affinities 0.3 and 0.4 eV off on average, and up to 0.9 and 1.2; the surface energy is untested."}, "notes": ["Those differ slightly, which adds to the error of any difference between the runs, and can by itself fail a check.", "The cut leaves half of one plane on each side, and a face that ends in a whole plane can have very different values.", "The cut breaks 4.9 Ag–Te (2.76 to 2.77 Å) and 4.9 In–Te (2.80 to 2.81 Å) bonds per nm², for the two new faces together.", "The slab's two sides differ, so its energy and stress are their means, and any pair of numbers is in the order of the terminations.", "The slab is bare and stoichiometric. A learned potential (PET-OMat) chose its cut and starting positions, from which r²SCAN+rVV10 relaxed it, with its middle held. A reconstruction may have been missed.", "The remaining notes are on the crystal's structure and ground state.", "The ground state's two gaps alone don't show whether spin–orbit coupling has inverted the bands.", "r²SCAN+rVV10 puts Cu's and Ag's filled d levels too high, so such a compound's gap is typically 0.6 to 1.1 eV too narrow, and can close.", "With spin–orbit coupling a gap in r²SCAN+rVV10 is usually too narrow, unless the bands are inverted, so it needn't be nearer the real one than the gap without."], "caution": "Some of these results are doubtful; see the notes after them.", "structure": {"cell": {"a": 6.39, "c": 12.734}, "sites": [["Ag", "1a", 0, 0, 0], ["Ag", "2g", 0, 0.5, 0.2578], ["Cu", "1d", 0.5, 0.5, 0.5], ["In", "1b", 0, 0, 0.5], ["In", "1c", 0.5, 0.5, 0], ["In", "2g", 0, 0.5, 0.7464], ["Te", "4h", 0.2424, 0.2506, 0.1276], ["Te", "4h", 0.2641, 0.7336, 0.3834]], "relaxed_in": "r²SCAN+rVV10", "starting_structure": "a calculated one from the Materials Project", "slab": {"atoms": 64, "thickness_A": 25.5, "surface_cell": {"a": 6.39, "b": 12.78, "gamma": 90.0}}}, "values": {"mean_surface_energy_J_per_m2": 0.62, "ionisation_energy_eV": [4.59, 4.56], "electron_affinity_eV": [4.09, 4.06], "ionisation_energy_hse06_eV": [4.83, 4.81], "electron_affinity_hse06_eV": [3.84, 3.82], "mean_tensile_surface_stress_averaged_over_directions_N_per_m": 0.5, "outer_atoms_move_out_from_slab_middle_A": [{"Te": 0.02}, {"Te": 0.03}]}, "ground_state": {"method": "r²SCAN+rVV10", "program": "dft", "energy_above_hull_meV_per_atom": 5, "magnetic_order": "none"}, "notes_on_the_results": {"notes": ["Relaxing forms new Te–Te bonds of 2.82 Å.", "The values leave out spin–orbit coupling, which takes the crystal's gap from 0.50 to 0.32 eV, and can move both band edges. If it inverts the bands, the real face may have states that cross the gap.", "Another cut of this face gives 0.56 J/m², as the mean of its two sides.", "Another cut of this face, which the learned potential puts about as low or lower, wasn't calculated to the end or failed a check."]}, "run_times": {"this_property": ["The learned potential PET-OMat, first guess at the structure, which DFT may not use (16 atoms): 9 s on 4 vCPUs (AMD EPYC).", "The learned potential PET-OMat, screening and relaxations of candidate slabs, 3 runs (at most 128 atoms): from 68 s (1 face) to 8.3 min (13 faces) on 16 vCPUs (AMD EPYC), summing to 11 min.", "r²SCAN+rVV10 single point, 34 runs: from 19 s (16 atoms, 75 k-points) to 11 min (160 atoms, 6 k-points, cell with vacuum) on 16 vCPUs (Intel Xeon), summing to 95 min.", "r²SCAN+rVV10 single point (160 atoms, 15 k-points, cell with vacuum): 21 min on 32 vCPUs (Intel Xeon).", "r²SCAN+rVV10 single point (16 atoms, 60 k-points): 99 s on 4 vCPUs (Intel Xeon).", "r²SCAN+rVV10 relaxation in a fixed cell, 12 runs (cell with vacuum): from 72 s (32 atoms, 8 k-points, 5 steps) to 13 min (160 atoms, 4 k-points, 7 steps) on 16 vCPUs (Intel Xeon), summing to 51 min.", "r²SCAN+rVV10 single point with band energies, 6 runs: from 7 s (16 atoms, 75 k-points, bands at 1 k-point) to 6.2 min (64 atoms, 15 k-points, bands at 17 k-points, cell with vacuum) on 16 vCPUs, summing to 21 min.", "r²SCAN+rVV10 single point with band energies (16 atoms, 54 k-points, bands at 1 k-point): 43 s on 4 vCPUs (Intel Xeon).", "r²SCAN+rVV10 single point with band energies (160 atoms, 6 k-points, bands at 10 k-points, cell with vacuum): 15 min on 32 vCPUs (Intel Xeon).", "HSE06 single point (16 atoms, 54 k-points): 29 s on 32 vCPUs (AMD EPYC).", "HSE06 single point (16 atoms, 54 k-points): 3.2 min on 32 vCPUs (AMD EPYC).", "HSE06 single point, 5 runs (cell with vacuum): from 2.9 min (32 atoms, 6 k-points) to 5.7 min (48 atoms, 4 k-points) on 16 vCPUs (Intel Xeon), summing to 20 min.", "Together these used 74 vCPU-hours.", "These runs were for 7 cuts of its faces together."]}}